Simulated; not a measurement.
{"subject": "Segregation of Al in place of Si to the coincidence interface of C54 TiSi2(001) with Ru(0001)", "series": ["Guests in place of Si at the coincidence interface of C54 TiSi2(001) with Ru(0001), in which the guest changes", "Al in place of Si at the interfaces of TiSi2 (C54), in which the other material or the faces that meet changes"], "method": "Plane-wave PAW r²SCAN, at a cutoff of 450 eV, with no spin–orbit coupling, zero-point energy or entropy. The periodic cell has 132 sites and one guest for every 0.79 nm² of the interface, 9.5 Å from its images. Its size is fixed, and its second interface, whose atoms are held, is 14.9 Å away across the TiSi2. The learned potential PET-MAD proposed forms at the interface from 35 starts. r²SCAN relaxed 4 of those forms, mostly the likeliest to be lowest. The perfect crystal, in a cell of 96 sites, was searched likewise. Throughout, the perfect crystal included, the guest replaces one Si atom. It may prefer another sort of site, which isn't compared here. A guest beside a vacancy wasn't tried, and a large one may lie lower there. Nor was it tried on the sites of the Ru or inside that, where it may lie lower. Relaxations ran to 0.015 eV/Å, looser than the program's default, on 6 k-points with a Gaussian smearing of 0.25 eV. Each energy is a single point on 31 k-points, at a smearing of 0.15 eV, with a search for lower electronic states, extrapolated to no smearing. In those the program solves a few k-points and interpolates to the rest, which isn't its default, and the search's trials take a coarser mesh. The other cells' meshes are about as dense. The other methods are such single points on r²SCAN's lowest structures, scaled to their own volume of TiSi2: PBEsol (360 eV, lengths × 0.996) and RPBE (360 eV, lengths × 1.0114). Neighbours are an element's atoms up to 1.25 times as far as its nearest. A segregation energy is a form's energy less that of the guest's lowest form in the perfect crystal, so a negative one means that the interface binds it. Whether the guest would dissolve or precipitate isn't tested.", "known_errors": "In our tests on 6 cases at interfaces, twice the area moved the lowest segregation energy by 0.04 eV on average (8% of the mean size, and at most 0.11 eV), and the change in the work of separation by 0.07 eV on average (8% of the mean size, and at most 0.18 eV). Harder searches on other potentials found a form over 0.05 eV lower, in the bulk or at the interface, in none of 20 random cases, and on the faces in 4 of 20. None of those tests had a compound wire or SiO2. ", "lab_check": "Too few measurements could be compared to pass or fail our segregation energies at interfaces. Against the only one, a loosely measured enthalpy at Al's interface with Al₂O₃, r²SCAN bound the guest too weakly, by 57% of the measured size.", "clean_interface": {"method": "r²SCAN", "surface_cells_of_wire_and_partner": [1, 3], "angle_between_their_shortest_lattice_vectors_deg": 29.9, "wire_strain_percent": 0, "partner_principal_strains_percent": [2.0, 1.4], "wire_thickness_A": 14.9, "partner_thickness_A": 8.4, "wire_atoms_in_a_full_layer": 12, "wire_atoms_added_at_the_interface": 0, "wires_outer_layers": [{"atoms": 12, "spacing_from_the_partners_first_layer_A": 1.99}], "pairs_across_the_interface": {"Si-Ru": {"shortest_A": 2.45, "within_3.08_A": {"pairs_per_nm2": 30.5, "mean_A": 2.51}}, "Ti-Ru": {"shortest_A": 2.61, "within_3.67_A": {"pairs_per_nm2": 15.3, "mean_A": 2.63}}}, "work_of_separation_J_m2": 4.92, "work_of_parting_one_layer_within_the_wire_J_m2": 3.43, "found_by": "learned potentials' searches over translations and the number of the wire's formula units, with the lowest forms relaxed in r²SCAN. The orientation and termination were chosen, and the interface was kept sharp."}, "in_the_perfect_crystal": [{"form": "in place of Si", "r²SCAN": {"site_without_the_guest": {"neighbours": "5 Si at a mean 2.66 Å and 5 Ti at a mean 2.67 Å", "Voronoi_volume_A3": 13.9}, "guest_to_neighbours_A": {"Si": [2.55, 2.55, 2.71, 2.73, 2.74, 3.14, 3.14, 3.16, 3.17], "Ti": [2.6, 2.61, 2.79, 2.79, 2.81]}, "guest_Voronoi_volume_A3": 14.2, "largest_move_of_the_host_A": 0.07, "guest_Bader_charge_e": 0.98}}], "at_the_interface": [{"form": "in place of Si, 0.9 Å from the plane", "such_places_per_nm2": 5.09, "r²SCAN": {"site_without_the_guest": {"neighbours": "3 Ru at a mean 2.51 Å, 4 Ti at a mean 2.72 Å and 5 Si at a mean 2.82 Å", "Voronoi_volume_A3": 13.6}, "guest_to_neighbours_A": {"Ru": [2.53, 2.58, 2.62], "Si": [2.58, 2.66, 2.71, 2.78, 3.15], "Ti": [2.66, 2.77, 2.8, 2.81]}, "guest_Voronoi_volume_A3": 13.9, "largest_move_of_the_host_A": 0.07, "guest_Bader_charge_e": 1.53, "segregation_energy_eV": -0.27}}, {"form": "in place of Si, 0.9 Å from the plane (the tightest site)", "such_places_per_nm2": 5.09, "r²SCAN": {"site_without_the_guest": {"neighbours": "3 Ru at a mean 2.51 Å, 4 Ti at a mean 2.72 Å and 5 Si at a mean 2.82 Å", "Voronoi_volume_A3": 13.6}, "guest_to_neighbours_A": {"Ru": [2.54, 2.55, 2.64], "Si": [2.6, 2.67, 2.72, 2.75, 3.11], "Ti": [2.64, 2.78, 2.8, 2.81]}, "guest_Voronoi_volume_A3": 13.9, "largest_move_of_the_host_A": 0.08, "guest_Bader_charge_e": 1.49, "segregation_energy_eV": -0.27}}, {"form": "in place of Si, 3.2 Å from the plane", "such_places_per_nm2": 5.09, "r²SCAN": {"site_without_the_guest": {"neighbours": "5 Ti at a mean 2.66 Å and 5 Si at a mean 2.68 Å", "Voronoi_volume_A3": 14.1}, "guest_to_neighbours_A": {"Si": [2.56, 2.62, 2.68, 2.73, 2.78, 3.15, 3.17, 3.17], "Ti": [2.6, 2.62, 2.77, 2.79, 2.84]}, "guest_Voronoi_volume_A3": 14.5, "largest_move_of_the_host_A": 0.1, "guest_Bader_charge_e": 0.89, "segregation_energy_eV": -0.07}}, {"form": "in place of Si, 3.2 Å from the plane (the roomiest site)", "such_places_per_nm2": 5.09, "r²SCAN": {"site_without_the_guest": {"neighbours": "5 Si at a mean 2.69 Å and 5 Ti at a mean 2.66 Å", "Voronoi_volume_A3": 14.1}, "guest_to_neighbours_A": {"Si": [2.57, 2.65, 2.69, 2.71, 2.79, 3.14, 3.15, 3.17], "Ti": [2.6, 2.61, 2.77, 2.81, 2.82]}, "guest_Voronoi_volume_A3": 14.5, "largest_move_of_the_host_A": 0.1, "guest_Bader_charge_e": 0.84, "segregation_energy_eV": -0.05}}], "lowest_form": {"segregation_energy_eV": {"r²SCAN": -0.27, "PBEsol": -0.27, "RPBE": -0.25}, "agreement": "The methods agree on the sign. In r²SCAN, PBEsol and RPBE the interface binds the guest. They span 0.02 eV, or 7% of the largest."}, "cohesion": {"method": "The cell is parted between its two materials by 13 Å of vacuum, with a dipole correction, and relaxed. The change in the work of separation is the guest's energy on the faces less that in its lowest form at the interface (Rice and Wang's measure), so a positive one strengthens it and a negative one embrittles it. This is ideal brittle parting, with no plasticity, and it matters only as far as the guest gathers there. r²SCAN relaxed 5 of the potential's forms on the faces. The two materials stay joined at the cell's second interface.", "lab_check": "This sort missed its lab check, of the sign of a guest's effect on adhesion. With the guest in the lowest form that counted on either face, r²SCAN (in some cases r²SCAN+rVV10) had the right sign in 12 of 13 cases where it lowers a measured adhesion, and in 6 of 11 where it raises one (3 of 11 before we found values on oxides' faces unsound, and stopped counting them). With the guest kept on the wire's face those were 9 of 13 and 9 of 11. Most of the measurements are loose, and a bare face can be far more reactive than a real one.", "with_the_guest_on_the_face_of_the_wire": {"form": "in place of Si, in the outermost plane of the face of TiSi2", "r²SCAN": {"site_without_the_guest": {"neighbours": "3 Si at a mean 2.55 Å and 4 Ti at a mean 2.71 Å"}, "guest_to_neighbours_A": {"Si": [2.62, 2.63, 2.67, 2.71, 3.25, 3.26], "Ti": [2.68, 2.79, 2.85, 2.9]}, "largest_move_of_the_host_A": 0.37, "guest_Bader_charge_e": 0.96, "change_in_work_function_eV": -0.08, "segregation_energy_eV": -0.71}, "change_in_work_of_separation_eV_per_guest": {"r²SCAN": -0.44, "PBEsol": -0.49, "RPBE": -0.4}}, "with_the_guest_on_the_face_of_the_other_material": {"form": "1.8 Å beyond the outermost plane of the face of Ru, with one Si site left empty on the other face", "r²SCAN": {"site_without_the_guest": {"neighbours": "4 Si at a mean 2.68 Å and 4 Ti at a mean 2.71 Å"}, "guest_to_neighbours_A": {"Ru": [2.46, 2.47, 2.47]}, "largest_move_of_the_host_A": 0.29, "guest_Bader_charge_e": 1.12, "change_in_work_function_eV": -0.27}}, "notes_on_the_results": {"doubts": ["The clean TiSi2 parts more easily within itself, so this isn't where the joint would break, and its own atoms may also gain by staying on the other face."]}}, "structure": {"about": "The lowest form at the interface, relaxed in r²SCAN, in Å, from the guest outwards. The interface is normal to z.", "cell": [[9.515, 0.0, 0.0], [4.715, 8.265, 0.0], [-1.969, -2.081, 23.231]], "atoms": "Al 0.00 0.00 0.00; Ru 1.55 -0.07 2.00; Ru -0.86 1.31 2.05; Si 0.14 -1.32 -2.22; Ru -0.82 -1.46 2.01; Ti 0.11 1.44 -2.23; Si 0.02 2.66 0.04; Si -2.31 -1.42 0.06; Ti 0.03 -2.77 -0.12; Si 2.40 -1.39 0.05; Ti -2.41 1.42 -0.11; Ti 2.42 1.43 -0.11; Si -2.26 -0.01 -2.19; Si 2.44 -0.01 -2.19; Ru 1.53 2.67 1.98; Ru -3.21 -0.07 1.94; Ru 1.54 -2.82 2.02; Ru -0.05 -0.07 4.12; Ti -2.26 -2.73 -2.18; Si -2.25 2.83 -2.21; Ti 2.51 -2.73 -2.18; Si 2.51 2.83 -2.20; Ti -1.08 -0.65 -4.35; Ru 3.90 1.30 2.03; Si 1.33 0.75 -4.35; Ru -3.23 2.69 1.98; Si 0.05 4.12 -2.21; Ru -0.82 -4.20 1.94; Si -2.37 -4.10 0.04; Ru -3.22 -2.83 2.02; Si 2.40 -4.09 0.04; Si 4.75 0.03 0.04; Ru 2.33 1.31 4.11; Ru -0.06 2.68 4.12; Ru -2.44 1.31 4.10; Si -1.13 2.08 -4.35; Ru 2.34 -1.46 4.12; Si 1.28 -2.06 -4.33; Ru -0.03 -2.83 4.10; Ru -2.42 -1.45 4.12; Si -4.61 -1.30 -2.20; Ti -4.73 -2.73 -0.12; Si 4.78 2.73 0.04; Ti 4.86 1.40 -2.17; Si -3.42 0.75 -4.33; Si -1.03 -3.38 -4.34; Ti 1.28 3.48 -4.34; Ti 3.68 -0.65 -4.33; Si -3.48 -2.06 -4.33; Si 3.64 2.07 -4.33; Ru -5.58 -1.45 1.97; Ru -4.80 -0.07 4.12; Ru -2.40 -4.20 4.12; Ru 1.55 -0.07 6.19; Ru -0.85 1.30 6.21; Ru -0.83 -1.45 6.19; Si -1.05 0.74 -6.47; Ti 1.30 -0.66 -6.47; Si 4.82 4.12 -2.23; Ru 4.69 2.68 4.12; Si -1.10 -2.05 -6.47; Si 1.26 2.08 -6.47; Ru -4.80 -2.83 4.09; Ru 1.53 2.68 6.18; Ru -3.21 -0.07 6.18; Ru 1.55 -2.83 6.21; Ru -5.57 -4.21 1.92; Ti -3.46 -0.65 -6.47; Si 1.35 -3.39 -6.47; Ti -1.10 3.48 -6.47; Ru 3.91 1.30 6.21; Ru -3.23 2.69 6.19; Si 3.70 0.74 -6.46; Ru -0.81 -4.20 6.19; Ru -3.21 -2.83 6.21; Si 3.66 -2.05 -6.46; Si -5.78 -3.38 -4.34; Si -3.41 -3.39 -6.46; Ti 3.66 3.48 -6.47; Ti 6.04 3.48 -4.35; Ru -0.04 -0.06 8.32; Ru -5.58 -1.45 6.19; Si 0.07 0.02 -8.60; Ru -0.07 2.68 8.28; Ru 2.33 -1.46 8.28; Ru -2.43 -1.46 8.28; Ru 2.34 1.31 8.36; Ru -2.42 1.31 8.36; Ru -0.02 -2.82 8.36; Si -2.22 -1.32 -8.60; Ti -2.27 1.41 -8.59; Ti 0.13 -2.72 -8.59; Si 0.14 2.81 -8.60; Ti 2.48 1.41 -8.59; Si 2.54 -1.32 -8.60; Si 6.02 2.08 -6.47; Ru -7.16 -4.19 4.12; Ru -5.57 -4.20 6.19; Ru -4.80 -0.06 8.32; Ru -2.40 -4.19 8.32; Si 2.43 4.15 -8.60; Si 4.83 0.02 -8.60; Ru 4.69 2.68 8.28; Ru -4.78 -2.82 8.36; Ti -4.63 -2.72 -8.59; Si 4.90 2.81 -8.60; Si -0.77 -1.38 10.25; Si 1.64 -0.08 10.26; Ti -0.74 1.32 10.43; Si -3.12 -0.08 10.26; Si 1.59 2.75 10.25; Si 0.16 -1.34 -10.73; Ti 0.09 1.42 -10.76; Ti 1.65 -2.81 10.43; Si -2.33 0.03 -10.72; Si 2.43 0.03 -10.72; Si -3.17 2.75 10.25; Si -0.72 -4.21 10.26; Ti -3.10 -2.81 10.43; Ti 4.01 1.32 10.43; Si -2.24 2.80 -10.73; Ti -2.26 -2.72 -10.76; Si 2.52 2.80 -10.73; Ti 2.49 -2.72 -10.76; Si 0.03 4.16 -10.72; Si -5.53 -1.38 10.25; Si -4.60 -1.34 -10.73; Ru -7.16 -4.19 8.32; Ti 4.85 1.42 -10.76; Si 7.18 4.15 -8.60; Si -5.47 -4.21 10.26; Si 4.79 4.16 -10.72"}, "run_times": ["relaxations with the learned potential PET-MAD, which propose the guest's sites, 3 runs (96 to 132 atoms): 78 to 214 s each on 16 vCPUs (AMD EPYC, Intel Xeon).", "r²SCAN relaxation, 16 runs (96 to 132 atoms): 74 to 1,146 s each on 8 vCPUs (AMD EPYC, AMD EPYC 9755, Intel Xeon).", "r²SCAN single point, with a search for lower electronic states, in the DFT code, 2 runs (96 atoms): 330 to 335 s each on 8 vCPUs (AMD EPYC).", "PBEsol stresses of the perfect crystal, for its lattice, in the DFT code (6 atoms): 76 s on 16 vCPUs (AMD EPYC).", "PBEsol single point, with a search for lower electronic states, in the DFT code, 2 runs (96 atoms): 216 to 706 s each on 8 vCPUs (AMD EPYC, Intel Xeon).", "RPBE stresses of the perfect crystal, for its lattice, in the DFT code (6 atoms): 59 s on 16 vCPUs (AMD EPYC).", "RPBE single point, with a search for lower electronic states, in the DFT code, 2 runs (96 atoms): 179 to 631 s each on 8 vCPUs (AMD EPYC, Intel Xeon).", "r²SCAN single point, with a search for lower electronic states, in the DFT code, 5 runs (132 atoms): 537 to 1,473 s each on 16 vCPUs (AMD EPYC, Intel Xeon).", "PBEsol single point, with a search for lower electronic states, in the DFT code, 3 runs (132 atoms): 20 to 27 s each on one H100.", "PBEsol single point, with a search for lower electronic states, in the DFT code, 2 runs (132 atoms): 18 to 25 s each on one H200.", "RPBE single point, with a search for lower electronic states, in the DFT code, 3 runs (132 atoms): 18 to 27 s each on one H100.", "RPBE single point, with a search for lower electronic states, in the DFT code (132 atoms): 291 s on 16 vCPUs (AMD EPYC).", "r²SCAN single point, with a search for lower electronic states, in the DFT code (132 atoms): 56 s on one H200.", "r²SCAN single point, with a search for lower electronic states, in the DFT code, 2 runs (132 atoms): 68 to 73 s each on one H100.", "RPBE single point, with a search for lower electronic states, in the DFT code (132 atoms): 22 s on one H200."]}